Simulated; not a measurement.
{"formula": "LaH3", "space_group": "Fm-3m", "property": "lattice thermal conductivity", "of": {"temperature_K": 300}, "method": {"name": "harmonic phonons by finite displacements in r²SCAN", "program": "Our DFT code for the forces and phonopy 4.13 for the interpolation, with our own scripts for the force constants and sums", "known_error": "In our tests of r²SCAN, 11 of 136 crystals with a measured structure had an imaginary mode, and in 7 crystals whose lowest mode was at 20i to 73i cm⁻¹, VASP's lay within 9 cm⁻¹ of it."}, "caution": "Some of these results are doubtful; see the notes after them.", "values": {"conductivity_W_per_m_K": null}, "structure": {"cell": {"a": 5.572}, "sites": [["La", "4a", 0, 0, 0], ["H", "4b", 0.5, 0.5, 0.5], ["H", "8c", 0.25, 0.25, 0.25]], "relaxed_in": "r²SCAN", "starting_structure": "a calculated one from the Materials Project"}, "ground_state": {"method": "r²SCAN", "program": "our DFT code", "energy_above_hull_meV_per_atom": 0, "magnetic_order": "none"}, "notes_on_the_results": {"notes": ["No conductivity was calculated, since the Boltzmann equation needs every phonon to be real.", "With so small a gap the electrons are smeared by 0.15 eV, as a metal's are, which can put some of them across it.", "There are imaginary modes at 4 of the 8 wavevectors that were calculated. The lowest calculated mode is 185i cm⁻¹ at L. It has 100% of its kinetic energy on H, and moves the atoms mostly across the wavevector. H moves furthest. So the crystal would distort at 0 K, unless zero-point motion prevents it. Heat can make such a structure stable, which harmonic phonons can't show.", "The remaining notes are on the crystal's structure and ground state.", "In r²SCAN, a gap as narrow as this crystal's is often half the real one, or less."]}, "run_times": {"this_property": ["Our DFT code, r²SCAN single point, 2 runs (4 atoms): 7 s (16×16×16 k-mesh) and 11 s (24×24×24 k-mesh) on 4 vCPUs (AMD EPYC).", "Our DFT code, r²SCAN single point, 27 runs: from 13 s (4 atoms, 16×16×16 k-mesh) to 2.0 min (16 atoms, 3,456 k-points) on 16 vCPUs (AMD EPYC), summing to 25 min.", "phonopy, phonon spectrum and thermal properties from given force constants (4 atoms): 2 s on 4 vCPUs (AMD EPYC).", "phonopy, phonon density of states from given force constants (4 atoms): 2 s on 4 vCPUs (AMD EPYC).", "Together these used 6.7 vCPU-hours."]}}